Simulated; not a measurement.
{"formula": "HfGeO4", "space_group": "I4_1/a", "property": "point defect", "of": {"defect": "O vacancy"}, "method": {"name": "r²SCAN supercell at one k-point, searched from several starting structures in PBEsol, corrected for its size, and set against HSE06's band edges, with the energies of the states that are stable or nearly so from a larger supercell of 192 atoms", "program": "VASP 6.6.1, with our DFT code for the band edges and the permittivity, and pydefect 0.10.1 for the correction", "known_error": "Seven anion vacancies' levels were 0.6 eV from measured ones on average; formation energies were 0.5 eV off for Schottky and Frenkel pairs, nearly all in halides, and a like calculation of neutral oxygen vacancies was 0.8 eV off; those tests had no larger supercell."}, "notes": ["Charges from +2 to 0 were calculated, in a supercell of 96 atoms whose images lie 9.7 Å apart. There, at one mean-value k-point, away from Γ, VASP relaxed seven defect structures with PBEsol, and then, with r²SCAN, the best at each charge that the defect held. A relaxation stops, often at its first step in the second functional, once it is predicted to gain under 4 meV more in the first or 8 meV in the second, and that gain is counted. One that runs out of steps may have up to 50 meV left. The size correction (after Kumagai and Oba) uses a static permittivity of 13.9 to 17.3 by axis.", "The remaining notes are on the crystal's structure and ground state.", "The gap in r²SCAN is typically 20 to 30% too narrow, by our tests."], "caution": "Some of these results are doubtful; see the notes after them.", "structure": {"origin_choice": 2, "cell": {"a": 4.854, "c": 10.52}, "sites": [["Hf", "4a", 0, 0.25, 0.125], ["Ge", "4b", 0, 0.25, 0.625], ["O", "16f", 0.1725, 0.0183, 0.2933]], "relaxed_in": "r²SCAN", "starting_structure": "a measured one from the Crystallography Open Database"}, "values": {"host_band_gap_eV": 6.21, "stable_charges": [2, 0], "further_charges_may_be_stable": true, "transition_levels": [{"charges": "+2/0", "above_valence_band_eV": 2.79, "below_conduction_band_eV": 3.43}], "formation_energy_with_fermi_level_at_valence_band_top_eV": {"+2": -3.97, "+1": -0.82, "0": 1.6}, "formation_energy_with_fermi_level_in_mid_gap_eV": 1.6, "growth_for_these_energies": {"favours_the_defect": "most", "chemical_potentials_from_elements_at_0_K_eV": {"O": -2.78}, "in_equilibrium_with": ["elemental Ge", "solid HfO₂ from the Materials Project"]}, "opposite_growth": {"chemical_potentials_from_elements_at_0_K_eV": {"O": -1.1}, "in_equilibrium_with": ["O₂ gas at 1000 K and 1 bar"], "adds_to_formation_energy_eV": 1.68}, "capture_of_a_carrier": {"charge_before": 1, "captures": "hole", "zero_phonon_line_eV": 3.15, "relaxation_energy_eV": 2.31, "mean_phonon_energy_meV": 33, "huang_rhys_factor": 69.5, "classical_barrier_to_nonradiative_capture_eV": 0.08, "emission_peak_if_radiative_eV": null, "emission_width_at_300_K_eV": null}}, "ground_state": {"method": "r²SCAN", "program": "our DFT code", "energy_above_hull_meV_per_atom": 0, "magnetic_order": "none"}, "notes_on_the_results": {"notes": ["Aligned by the mean electrostatic potential, HSE06's valence-band top lies 0.79 eV below r²SCAN's, and its conduction-band bottom 0.44 eV above r²SCAN's, whose gap is 4.99 eV with the supercell's settings. These values leave out spin–orbit coupling, which hardly changes the ground state's gap. Unless it is said below, a deep level stays put while those edges move, so its depth changes by that edge's shift.", "With r²SCAN, VASP also relaxed the states that are stable or nearly so in a larger supercell, of 192 atoms whose images lie 13.7 Å apart, and corrected them likewise. That changed their energies by +0.08 eV at +2, +0.01 eV at +1 and +0.01 eV at 0. The results include those changes, while the structures, the relaxation that follows a capture and any other state's energy are the first cell's. Counting from the valence-band top, the first cell alone gave (+2/0) at 2.82 eV.", "The level (+2/0) takes more than one electron at once (negative U), and there the charge +1 lies 0.36 eV higher.", "At a charge of +2, its nearest Ge (at first 1.77 Å away) moves about 0.75 Å outwards, and its nearest Hf (at first 2.13 Å away) moves about 0.15 Å outwards. At a charge of 0, its nearest Ge (at first 1.77 Å away) moves about 0.3 Å inwards, and its nearest Hf (at first 2.13 Å away) moves about 0.1 Å outwards.", "At a charge of +1 the defect can capture a hole from the valence-band top, which frees 3.15 eV. The atoms then move, by 7.9 amu^½ Å in mass-weighted distance, and give 2.31 eV to phonons, so the emission peaks at 0.84 eV. Of that relaxation, 0.38 eV is the correction for the cell's size, mostly for the ions' polarisation beyond it. The motion and its forces are only those within the cell. By the forces that set off that motion, the phonons' mean energy is 33 meV, and so the Huang–Rhys factor is 70. That makes the band 0.65 eV wide at half its height in the cold, and 0.87 eV at 300 K. The two states' parabolas cross 0.08 eV up, which is the classical barrier to capture without light. Any error in HSE06's gap passes into these energies. This capture is at the level (+2/+1), 3.15 eV above the valence-band top and 3.06 eV below the conduction-band bottom. That isn't among the levels above, since the state at a charge of +1 misses being stable by 0.36 eV where it comes nearest. In that state, with one unpaired electron and 42% of the atoms' spin on one Ge, its nearest Ge (at first 1.77 Å away) moves about 0.05 Å inwards, and its nearest Hf (at first 2.13 Å away) moves about 0.15 Å outwards. Stiff modes rule the phonons' mean energy, so the Huang–Rhys factor is a lower bound. By these energies so much of what the capture frees goes to phonons that it would hardly give light, so its peak and width are only for information. The hole is taken from its band's edge, though by this method it first traps itself in this crystal, by 0.50 eV, which would lower the zero-phonon line by as much. In our tests in GaN, this method's emission peaks were 0.15 to 0.9 eV too low.", "No run was made at a negative charge, since the search stops where PBEsol shows no level of the defect's own for more electrons, so such a state isn't ruled out.", "O₂ is taken as no richer than at 1000 K and 1 bar, and all else is at 0 K. With the Fermi level less than 1.98 eV above the valence-band top its energy is below zero, so it would form until it had pushed the Fermi level back.", "HSE06 often makes so wide a gap too narrow, by a few tenths of an eV or, in the widest, by over 2 eV, so levels may lie further from one edge or both than is given, and one just inside the true gap may be missed. The edges' error also passes into the formation energies of charged states, and of those with a shallow or localised carrier."]}, "run_times": {"this_property": ["Our DFT code, r²SCAN single point (12 atoms, 75 k-points): 5 s on 4 vCPUs (Intel Xeon 6975P-C).", "Our DFT code, HSE06 single point with band energies (12 atoms, 4×4×4 k-mesh, bands at 2 k-points): 31 s on 16 vCPUs (AMD EPYC).", "Our DFT code, r²SCAN single point with band energies (12 atoms, 147 k-points, bands at 4 k-points): 5 s on 4 vCPUs (Intel Xeon 6975P-C).", "Our DFT code, r²SCAN DFPT Γ-point phonons, permittivity and Born charges with their ground state (12 atoms, 75 k-points, further k-points of its own for the field's response): 48 s on 4 vCPUs (Intel Xeon 6975P-C).", "pydefect, finite-size charge corrections, 10 runs: 2 to 3 s each on 4 vCPUs (AMD EPYC), summing to 25 s.", "Its runs, timed or not, include those on the perfect crystal, and any on an element, but not those behind its hull of competing phases."]}}